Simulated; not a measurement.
{"formula": "Tl2MoBr6", "space_group": "I4/m", "property": "band gap and magnetic moments under pressure", "method": {"name": "r²SCAN+U+rVV10 (U = 2.7 eV on Mo), from cells of slightly less and more volume with the shape and atoms relaxed, at 0 K", "program": "dft", "known_error": "In our tests of r²SCAN on nine mostly stiff crystals without moments, the gap's dE/d ln V was on average 1.0 eV from the measured one and its dE/dP 7 meV per GPa, though a soft crystal's error per GPa can be many times that, and those tests say nothing of a magnet's slopes."}, "notes": ["The slopes leave out spin–orbit coupling, which can change them.", "The remaining notes are on the crystal's structure and ground state.", "r²SCAN+U+rVV10 can choose the wrong magnetic order, or give one to a crystal that really has none.", "With a U, an order of the d orbitals can distort a crystal far more than it really does."], "caution": "The crystal's structure or ground state is in some doubt; see the notes after the results.", "values": {"gap_slope_with_pressure_meV_per_GPa": -121, "gap_slope_with_log_volume_eV": 2.66, "least_direct_gap_slope_with_log_volume_eV": 1.86, "log_moment_slope_with_log_volume": 0.05, "hydrostatic_bulk_modulus_GPa": 22.0}, "structure": {"cell": {"a": 6.995, "c": 11.126}, "sites": [["Tl", "4d", 0, 0.5, 0.25], ["Mo", "2a", 0, 0, 0], ["Br", "4e", 0, 0, 0.2339], ["Br", "8h", 0.1993, 0.3019, 0]], "relaxed_in": "r²SCAN+U+rVV10 (U = 2.7 eV on Mo)", "starting_structure": "a calculated one, made by putting other elements into a structure from the Materials Project or the Crystallography Open Database and relaxing it with the learned potential PET-OMat"}, "ground_state": {"method": "r²SCAN+U+rVV10", "program": "dft", "energy_above_hull_meV_per_atom": 19, "band_gap_eV": 0.51, "band_gap_with_spin_orbit_eV": 0.44, "magnetic_order": "antiferromagnetic"}, "notes_on_the_results": {"notes": ["With 2% less and more volume (steps of 0.02 in ln V), and the shape and atoms relaxed, in the same magnetic order, the pressure changes by +0.47 and −0.41 GPa, which is a bulk modulus of 22.0 GPa. Each 1% of volume changes a by 0.32% and c by 0.36%.", "The r²SCAN+U+rVV10 gap changes by −54 meV when squeezed and by +52 meV when stretched, so dE/d ln V is 2.66 eV and dE/dP is −120.8 meV per GPa.", "The least direct gap changes by −37 meV when squeezed and by +37 meV when stretched, so its dE/d ln V is 1.86 eV and its dE/dP is −84.6 meV per GPa.", "The integral of the spin density's size, which is 0.28 μB per atom, changes by −0.10% when squeezed and by +0.09% when stretched, so d ln m/d ln V is 0.05.", "The remaining notes are on the crystal's structure and ground state.", "The crystal's relaxation began in space group Fm-3m with 9 atoms in the primitive cell, and didn't keep that symmetry.", "The gap in r²SCAN+U+rVV10 may be too narrow, but a U on Mo or W can also open a gap in a crystal that is really a metal."]}, "run_times": {"this_property": ["r²SCAN+U+rVV10 relaxation in a fixed cell, 11 runs (18 atoms, 72 k-points, spin-polarised): from 13 s (1 step) to 59 s (3 steps) on 16 vCPUs, summing to 5.9 min.", "r²SCAN+U+rVV10 single point with band energies, 3 runs (18 atoms, 72 k-points, bands at 49 k-points, spin-polarised): 14 to 34 s each on 16 vCPUs, summing to 70 s.", "Together these used 1.9 vCPU-hours."]}}